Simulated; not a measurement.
{"formula": "YTa(PO4)2(SO4)", "space_group": "Cc", "property": "second-order optical susceptibility", "method": {"name": "r²SCAN perturbation theory to third order, for the electrons at low frequency with the ions held", "program": "The DFT code, with our own scripts for the figures over directions", "known_error": "In our tests on 17 crystals with gaps over 1.5 eV in r²SCAN, a main entry was typically 15% from the one measured with infrared light and at worst 3 times it, in NaNO₂, and small entries were far rougher."}, "notes": ["The response has local fields but no excitons, and keeps r²SCAN's own gap, which is about 3.7 eV on its k-mesh, though a mesh can miss the band edges.", "d is half of χ⁽²⁾, in Voigt's notation with x along a, y along b and z normal to both. Symmetry, and Kleinman's at low frequency, gives the entries that aren't listed, and all change sign in the inverted crystal.", "A powder's d is Kurtz and Perry's root mean square over orientations, which ignores phase matching. The largest d is a size, without its sign.", "Miller's ratio is the powder's d over the cube of the mean linear susceptibility.", "The values leave out spin–orbit coupling.", "The remaining notes are on the crystal's structure and ground state.", "In a wide-gap oxide of Ti, V, Nb, Ta, Mo or W, the gap in r²SCAN is typically 0 to 15% below the measured edge of absorption, by our tests."], "values": {"powder_d_pm_per_V": 1.32, "largest_d_with_pump_and_harmonic_polarised_alike_pm_per_V": 1.95, "light_polarised_for_that_d": "at θ = 71° from z and φ = 0° from x", "d_pm_per_V": {"d33": -1.41, "d31": 1.34, "d11": 1.21, "d12": -1.19, "d13": -0.62, "d32": 0.23}, "refractive_indices_for_light_polarised": {"at θ = 9° from z and φ = 180° from x": 1.65, "along b": 1.661, "at θ = 81° from z and φ = 0° from x": 1.674}, "miller_ratio_pm_per_V": 0.242}, "structure": {"cell": {"a": 15.49, "b": 8.919, "c": 9.241, "beta": 124.73}, "sites": [["Y", "4a", -0.0028, 0.2492, -0.008], ["Ta", "4a", 0.2169, 0.2606, 0.6487], ["P", "4a", 0.127, 0.4715, 0.8352], ["P", "4a", 0.4659, 0.3663, 0.8308], ["S", "4a", 0.2442, 0.0811, 0.3408], ["O", "4a", 0.0519, 0.4377, 0.1772], ["O", "4a", 0.0778, 0.3578, 0.8857], ["O", "4a", 0.0671, 0.2121, 0.491], ["O", "4a", 0.1606, 0.1615, 0.1894], ["O", "4a", 0.2019, 0.4212, 0.4962], ["O", "4a", 0.2028, 0.3874, 0.7992], ["O", "4a", 0.2306, 0.084, 0.8046], ["O", "4a", 0.2407, 0.105, 0.4973], ["O", "4a", 0.345, 0.1248, 0.377], ["O", "4a", 0.3688, 0.2773, 0.7996], ["O", "4a", 0.4601, 0.4744, 0.3763], ["O", "4a", 0.4646, 0.3523, 0.6689]], "relaxed_in": "r²SCAN", "starting_structure": "a calculated one from the Materials Project"}, "ground_state": {"method": "r²SCAN", "program": "dft", "energy_above_hull_meV_per_atom": 36, "magnetic_order": "none"}, "run_times": {"this_property": ["r²SCAN DFPT Raman tensors and χ⁽²⁾ with their ground state (34 atoms, 2×2×2 k-mesh, further k-points of its own for the field's response): 2.1 min on 16 vCPUs (Intel Xeon)."]}}